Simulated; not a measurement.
{"series": "MoI2* + H* → MoI* + HI*, on the clean faces of conductors", "what_changes": "the face", "about": "These values are gathered from the members' own records, and the series may have further members that aren't given here. A pair of members is compared in the methods that have both. The methods disagree on it if two put it in opposite orders, each by more than any stated margin, and it's otherwise too close to tell if one is within that margin. Signs are counted likewise. A percentage is null where the mean size is within the margin. Agreement between methods doesn't show that they're right.", "quantities": [{"quantity": "the reaction's energy, in eV", "methods_and_checks": ["Plane-wave PAW DFT. rev-vdW-DF2 made the structures and vibrations, from starts that learned potentials proposed, and r²SCAN+rVV10, optB88-vdW and RPBE are single points on those structures. optB88-vdW is close kin to rev-vdW-DF2, so their agreement shows little, and RPBE has no dispersion, so it binds large fragments too weakly. A star marks what is adsorbed. Each fragment is alone in its cell on a clean face, where a film that grows is crowded and rough. Energies are electronic, with no zero-point energy unless they say so. Against 9 binding energies of H, O and small molecules on Ru, Rh and Ir, derived from measurements, the mean absolute error was 0.33 eV (29% of the mean size) in rev-vdW-DF2, 0.49 (43%) in r²SCAN+rVV10, 0.33 (29%) in optB88-vdW and 0.29 (25%) in RPBE. In rev-vdW-DF2, all of them were too strong. RPBE's error is mostly that of NH₃ and two alkanes, which it binds too weakly or not at all. In rev-vdW-DF2, 7 differences between them of over 0.2 eV (0.61 on average) were 25% off, and 100% had the right sign. So rev-vdW-DF2 missed our pass mark (0.2 eV and 25%, with differences under 50% off and 85% right in sign). Trends between faces are barely tested. No measured case had a halogen, a precursor or a large ligand, or was on Mo or a compound. In all 26 whole reactions that were checked against tabulated enthalpies (of metal halides, carbonyls and RuO₄), all four methods put the way from the gaseous precursor to the film too far uphill, by a mean 1.6 to 1.9 eV a molecule (47% to 57% of the mean size). Their spread doesn't show this error, and how it's shared among the steps is unknown."], "members": [{"member": "Mo(110)", "rev-vdW-DF2": 2.37, "r²SCAN+rVV10": 2.58, "optB88-vdW": 2.36, "RPBE": 2.27}, {"member": "Mo(111)", "rev-vdW-DF2": 2.41, "r²SCAN+rVV10": 2.65, "optB88-vdW": 2.43, "RPBE": 2.39}, {"member": "Mo(321)", "rev-vdW-DF2": 2.52, "r²SCAN+rVV10": 2.79, "optB88-vdW": 2.52, "RPBE": 2.45}, {"member": "Mo₃Si(110)", "rev-vdW-DF2": 1.46, "r²SCAN+rVV10": 1.54, "optB88-vdW": 1.39, "RPBE": 1.11}, {"member": "Mo₅Si₃(110)", "rev-vdW-DF2": 2.59, "r²SCAN+rVV10": 2.72, "optB88-vdW": 2.6, "RPBE": 2.47}, {"member": "hexagonal MoSi₂(10-11)", "rev-vdW-DF2": 1.44, "r²SCAN+rVV10": 1.63, "optB88-vdW": 1.39, "RPBE": 1.19}, {"member": "tetragonal MoSi₂(110)", "rev-vdW-DF2": 1.85, "r²SCAN+rVV10": 1.97, "optB88-vdW": 1.87, "RPBE": 1.75}, {"member": "tetragonal MoSi₂(112)", "rev-vdW-DF2": 1.93, "r²SCAN+rVV10": 2.2, "optB88-vdW": 1.9, "RPBE": 1.78}, {"member": "β-Mo₂N(001)", "note": "MoI2* had the program's warning on its electronic state: density in vacuum.", "rev-vdW-DF2": 2.21, "r²SCAN+rVV10": 2.45, "optB88-vdW": 2.2, "RPBE": 2.23}]}, {"quantity": "the barrier, as the rise from the reactants to the highest of them, the top and the products, in eV"}]}